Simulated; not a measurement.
{"formula": "CaAu2In2", "space_group": "P2_1/m", "property": "orbital make-up of the electronic states", "method": {"name": "r²SCAN, with Löwdin's projections of the states", "program": "our DFT code", "known_error": "In our tests on 61 crystals, our DFT code and VASP agreed within 0.05 eV on a centre and 1 point on a share nine times in ten, but another choice of orbitals often changes a share by 10 to 60% of itself, and typically moves a centre by 0.1 eV, or by 0.3 for an early metal's d and 0.7 for a metal's p."}, "notes": ["Our DFT code projects the states on free atoms' orbitals, made orthogonal by Löwdin's method, and our own script averages over energy, so counts and shares are approximate.", "A shell's centre is the mean energy of the middle 80% of its filled states, over all its element's atoms, and its marks are the means around their 10% and 90% points. Its count includes its share of the bonds, so a formally empty shell has one too.", "Energies are from the Fermi level, and states are counted down to −12 eV, or −17 for In 5s and In 5p. A shell may have gaps between its marks, so its centre is a mean and needn't be a level. Weight in a distant band can pull a mark far out, and the centre too.", "Densities of states are of both spins, and are converged to about 5%, except beside narrow peaks and in dips. Those at the Fermi level are averaged over about 0.1 eV, so beside a steep edge they take in its tail.", "The rest of the states lies in shells that aren't named, such as most elements' outer s, or in no orbital, as between the atoms. Most metals' empty p shells aren't projected on, so their neighbours' counts and shares take in part of that weight.", "The empty d shell of Ca is projected on for the shares, and not for the counts.", "The d shell of Ca is wide enough to take in part of the neighbours' states, so its weight at the Fermi level can be too high.", "These states are calculated without spin–orbit coupling, which would split Au 5d and In 5p."], "caution": "The crystal's structure or ground state is in some doubt; see the notes after the results.", "values": {"filled_shells": {"Au 5d": {"electrons_per_atom": 9.7, "centre_eV": -5.08, "lower_mark_eV": -6.0, "upper_mark_eV": -4.0}, "In 5s": {"electrons_per_atom": 1.4, "centre_eV": -5.82, "lower_mark_eV": -8.6, "upper_mark_eV": -1.6}, "In 5p": {"electrons_per_atom": 2.4, "centre_eV": -3.15, "lower_mark_eV": -6.9, "upper_mark_eV": -0.6}}, "states_at_the_fermi_level_per_eV_per_atom": 0.29, "mean_states_per_eV_per_atom_in_ranges_from_the_fermi_level": {"−1.5 to 0 eV": 0.35, "−0.3 to 0 eV": 0.28, "0 to 0.3 eV": 0.29, "0 to 1.5 eV": 0.39}, "shares_at_the_fermi_level_percent": {"In 5p": 50, "Ca 3d": 18, "Au 5d": 9, "In 5s": 8, "the rest": 15}, "states_at_the_fermi_level_per_eV_per_atom_of_its_element": {"Ca 3d": 0.26, "Au 5d": 0.065, "In 5s": 0.062, "In 5p": 0.37}}, "structure": {"cell": {"a": 5.343, "b": 4.814, "c": 9.418, "beta": 104.04}, "sites": [["Ca", "2e", 0.1864, 0.25, 0.2648], ["Au", "2e", 0.1159, 0.25, 0.8961], ["Au", "2e", 0.6736, 0.25, 0.5106], ["In", "2e", 0.2179, 0.25, 0.6232], ["In", "2e", 0.6458, 0.25, 0.9598]], "relaxed_in": "r²SCAN", "starting_structure": "a calculated one from the Alexandria database"}, "ground_state": {"method": "r²SCAN", "program": "our DFT code", "energy_above_hull_meV_per_atom": 38, "magnetic_order": "none"}, "notes_on_the_results": {"notes": ["Within 1.5 eV of the Fermi level the density of states, per eV and atom and averaged over about 0.1 eV, is highest (0.54) at +1.35 eV. Within 1.5 eV of the Fermi level it is lowest (0.27) at −0.20 eV.", "The remaining notes are on the crystal's structure and ground state.", "Another structure of this formula, one built by analogy with a form of SrAu₂In₂, in space group Pnma, lies 28 meV per atom below the crystal."]}, "run_times": {"this_property": ["Our DFT code, r²SCAN single point with density of states, 2 runs (10 atoms, 224 k-points, 1,456-point k-mesh for the density of states): 30 to 35 s each on 16 vCPUs (AMD EPYC).", "Of these, the runs added for the analysis of the shells (methods run: r²SCAN) used 9.3 vCPU-minutes.", "Of these, the runs added for the analysis of the Fermi level (methods run: r²SCAN) used 8.0 vCPU-minutes.", "A calculation may also rest on runs that weren't added for it."]}}